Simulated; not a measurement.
{"film": "amorphous In–Ga–Zn oxide (In:Ga:Zn = 5:1:6)", "defect": "one added H", "method": "Plane-wave PAW DFT in VASP 6.6.1, with the potentials In_d, Ga_d_GW, Zn, O and H, at 450 eV, in a periodic amorphous cell of about 72 metal atoms, made self-consistent at the one k-point (¼, ¼, ¼). Each run begins with a rough one in PBEsol, which in a charged cell gives a BRMIX warning, as it starts from neutral atoms. Every run is a single point at a structure that r²SCAN relaxed in our DFT code, in a cell that a learned potential had quenched. A defect's structure is a minimum from a search about one site. It needn't be the lowest there, nor its charge the stable one. The cell has one defect for about 100 O, and a uniform background cancels any charge. Its O are matched to the perfect film's by the least movement, which also names any vacant site, and a distance from the defect is from the nearest of that site and its H. The O K edge is the absorption of X-rays by one O's 1s electron, in the dipole approximation, as the mean of three polarisations. The cell is made self-consistent, without spin, with a whole 1s electron or half of one taken from that O and from the cell, in the meta-GGA r²SCAN or LAK. With that density held, the empty levels are found at four special k-points. A line's energy is its level, plus the cost in total energy of the whole hole in the same functional, plus one constant for each method, which puts crystalline ZnO's highest peak at 537.6 eV, the median of seven published spectra, which span 1.1 eV. Lines are Gaussians, 1 eV wide at half height, and there are no vibrations or excitations of a second electron. Everything is for 528 to 548 eV. The edge is where the cross-section first reaches 0.25 Mb, the mean energy is weighted by it, and a peak is a maximum that stands out by 3% of the highest. An initial-state shift is the depth of r²SCAN's 1s level with no hole, less the mean in the perfect cell. For that, the levels of the half of the atoms that lie furthest from the defect are aligned with the perfect cell's. The O is the hydroxyl's, or at a vacancy the one within 4 Å whose level the vacancy changes most, up or down. It's compared with the O at the same site of the perfect film. A film's spectrum would be the mean over all its O. The initial-state shifts aren't corrected for the charged defect's periodic images or background. In, Ga and Zn count as bonded to O within 2.65, 2.35 and 2.5 Å, and to H within 2.45, 2.2 and 2.25, and H to O within 1.3.", "film's_making": "The film is modelled by 7 cubic, periodic and stoichiometric cells of 162 atoms, with no surface and no hydrogen of their own. A learned potential cooled each from a melt, at 10 K/ps from 1,900 to 700 K, at no pressure. 1 more of this film's cells was dropped for beginning to crystallise. r²SCAN relaxed the cells to zero pressure, though a cube keeps a shear stress of about 1 GPa, and aged them: it put a vacancy (neutral, and +2) or a proton at each O, or a hydride beside each metal atom, relaxed, undid that and relaxed again, and kept any form that was over 0.04 eV lower with no O–O or metal–metal bond. A wider search can still find lower ones. A sputtered or ALD film isn't made so, and its structure may differ.", "known_errors": "At three sites in r²SCAN with a whole hole, a 3×3×3 mesh in place of the four k-points changed the cross-section by 1% on average, and moved the edge and peaks by at most 0.1 eV, though a faint peak can come or go. No larger cell was tried, and no second code has repeated a spectrum.", "lab_check": "Six measured peaks of crystalline β-Ga₂O₃, In₂O₃ and Mg(OH)₂ were compared with our nearest ones. On the scale that we had fixed beforehand, from the highest peaks of ZnO and MgO, r²SCAN's with a whole hole were 1.0 eV off on average, or 30% of the peaks' spacing, which misses our bar of 15%. That matched different peaks of MgO, so after seeing the spectra we set the scale here on ZnO alone. On it the miss is 0.5 eV (15%) with a whole hole in either functional, which is no fresh test. Half a hole does as well on the oxides, but gives no separate first peak in the hydroxide. The heights weren't checked, and we found no measured spectrum of a film like these or of a defect.", "series": "O K edges: added H atoms in amorphous In–Ga–Zn oxide (In:Ga:Zn = 5:1:6)", "cell": {"name": "cell 1, site 103", "atoms_with_no_defect": "In30 Ga6 Zn36 O90", "side_Å": 12.66, "film's_density_g/cm³": 6.14}, "charge": "+1", "hydrogen_is": "a hydroxyl", "atoms_within_4_Å_of_the_defect_or_described_below,_by_their_numbers_in_this_cell,_xyz_in_Å": "H 162: 0.00 0.00 0.00; O 110: -0.25 0.92 -0.13; O 135: 1.26 -2.02 0.00; Zn 69: -0.51 -2.53 -0.34; Zn 41: -0.59 1.78 1.84; In 29: 1.53 2.08 -0.49; O 145: 0.57 0.27 2.55; Zn 50: -2.34 1.36 -0.49; O 72: 2.34 0.27 -1.47; Zn 36: 1.28 -1.26 -2.14; Zn 46: 1.35 -1.72 1.91; O 111: -2.33 -1.75 0.17; O 114: -2.50 0.96 1.52; O 113: -2.07 0.53 -2.27; O 160: -0.51 -2.17 -2.28; Ga 34: -2.68 -0.84 1.76; Zn 51: -0.36 1.24 -3.10; O 103: 0.60 3.17 1.14; Zn 43: -3.09 -1.04 -1.63; O 126: 0.56 2.75 -2.33; O 144: 3.13 1.59 1.08; In 23: 3.91 -0.12 0.11; O 77: 0.54 -0.31 -3.89", "about_this_form": ["The film doesn't go back once this defect is undone, so its changes include a lasting rearrangement."], "O": "atom 110", "is": "a hydroxyl's O", "neighbours_(and_how_many_O_each_metal_has)": "In at 2.16 Å (6 O), Zn at 2.16 Å (5 O), Zn at 2.18 Å (5 O); H at 0.966 Å", "from_the_defect_Å": 0.97, "in_the_perfect_film": "Zn at 1.96 Å (4 O), Zn at 2.06 Å (5 O), Zn at 2.10 Å (5 O), In at 2.15 Å (6 O)", "moved_from_there_Å": 0.19, "initial-state_shift_in_r²SCAN_eV": 0.41, "of_which_the_change_from_the_perfect_film_eV": 0.85, "absorption_in_the_perfect_film": {"cross-section_in_Mb_at_every_0.5_eV_from_528_eV": {"r²SCAN, whole hole": "0.00 0.00 0.00 0.00 0.01 0.04 0.11 0.23 0.38 0.58 0.79 0.91 0.78 0.60 0.57 0.60 0.67 0.80 0.87 0.84 0.81 0.79 0.78 0.78 0.75 0.63 0.52 0.50 0.50 0.46 0.39 0.33 0.30 0.28 0.26 0.27 0.32 0.34 0.33 0.35 0.39", "r²SCAN, half a hole": "0.00 0.00 0.00 0.02 0.04 0.10 0.18 0.27 0.41 0.63 0.84 0.86 0.71 0.64 0.63 0.63 0.73 0.89 0.94 0.95 0.94 0.94 0.96 0.98 0.92 0.80 0.74 0.73 0.69 0.59 0.48 0.41 0.36 0.32 0.32 0.37 0.39 0.36 0.37 0.42 0.45", "LAK, whole hole": "0.00 0.00 0.00 0.00 0.01 0.05 0.13 0.24 0.38 0.58 0.78 0.87 0.74 0.60 0.57 0.59 0.67 0.78 0.82 0.80 0.77 0.76 0.76 0.76 0.72 0.60 0.49 0.48 0.49 0.45 0.38 0.32 0.30 0.28 0.26 0.27 0.31 0.33 0.32 0.35 0.39"}, "peaks_in_eV_(and_Mb)": {"r²SCAN, whole hole": "533.5 (0.91), 537.0 (0.87)", "r²SCAN, half a hole": "533.2 (0.88), 539.4 (0.98), 545.8 (0.39)", "LAK, whole hole": "533.4 (0.87), 537.0 (0.82)"}, "edge_eV": {"r²SCAN, whole hole": 531.57, "r²SCAN, half a hole": 531.41, "LAK, whole hole": 531.53}, "mean_energy_eV": {"r²SCAN, whole hole": 538.5, "r²SCAN, half a hole": 538.72, "LAK, whole hole": 538.49}}, "absorption_with_the_defect": {"cross-section_in_Mb_at_every_0.5_eV_from_528_eV": {"r²SCAN, whole hole": "0.00 0.00 0.00 0.00 0.00 0.00 0.00 0.02 0.05 0.14 0.29 0.49 0.77 1.00 1.09 0.99 0.77 0.64 0.64 0.72 0.84 0.91 0.88 0.85 0.81 0.74 0.72 0.73 0.65 0.60 0.55 0.47 0.42 0.37 0.34 0.35 0.39 0.40 0.39 0.40 0.43", "r²SCAN, half a hole": "0.00 0.00 0.00 0.00 0.00 0.00 0.01 0.03 0.06 0.12 0.20 0.32 0.49 0.70 0.86 0.84 0.76 0.70 0.68 0.74 0.88 0.94 0.97 1.01 0.97 0.92 0.97 0.95 0.91 0.87 0.77 0.66 0.55 0.45 0.41 0.43 0.46 0.46 0.48 0.51 0.47", "LAK, whole hole": "0.00 0.00 0.00 0.00 0.00 0.00 0.00 0.02 0.06 0.16 0.31 0.51 0.78 0.99 1.07 1.00 0.78 0.65 0.63 0.69 0.79 0.86 0.84 0.81 0.78 0.73 0.69 0.71 0.64 0.58 0.54 0.47 0.42 0.39 0.35 0.35 0.37 0.40 0.38 0.38 0.41"}, "peaks_in_eV_(and_Mb)": {"r²SCAN, whole hole": "535.0 (1.09), 538.5 (0.91)", "r²SCAN, half a hole": "535.2 (0.87), 539.6 (1.01), 541.1 (0.97), 547.5 (0.51)", "LAK, whole hole": "535.1 (1.08), 538.5 (0.86)"}, "edge_eV": {"r²SCAN, whole hole": 532.88, "r²SCAN, half a hole": 533.25, "LAK, whole hole": 532.82}, "mean_energy_eV": {"r²SCAN, whole hole": 539.37, "r²SCAN, half a hole": 540.05, "LAK, whole hole": 539.32}}, "change_from_the_perfect_film_eV": {"edge": {"r²SCAN, whole hole": 1.32, "r²SCAN, half a hole": 1.84, "LAK, whole hole": 1.28}, "mean energy": {"r²SCAN, whole hole": 0.86, "r²SCAN, half a hole": 1.33, "LAK, whole hole": 0.83}}, "run_times": ["r²SCAN ground state, with core levels and field gradients, in VASP, 2 runs (162 to 163 atoms): 692 to 756 s each on 16 vCPUs (AMD EPYC).", "r²SCAN single point with a core hole, and its absorption at that density, in VASP, 2 runs (162 to 163 atoms): 1,520 to 1,902 s each on 16 vCPUs (AMD EPYC).", "r²SCAN single point with half a core hole, and its absorption at that density, in VASP, 2 runs (162 to 163 atoms): 1,429 to 2,089 s each on 16 vCPUs (AMD EPYC).", "LAK single point with a core hole, and its absorption at that density, in VASP, 2 runs (162 to 163 atoms): 1,714 to 2,024 s each on 16 vCPUs (AMD EPYC, Intel Xeon).", "LAK ground state, with core levels and field gradients, in VASP, 2 runs (162 to 163 atoms): 500 to 735 s each on 16 vCPUs (AMD EPYC)."]}